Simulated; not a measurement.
{"formula": "C12H11NO3S2", "space_group": "P-1", "property": "relaxed structure and formation energy", "method": {"name": "r²SCAN+rVV10", "program": "dft", "known_error": "On molecular and organic crystals with hydrogen in our tests, none with a Hubbard U, it put 14 formation energies 0.1 eV per atom below their measured enthalpies, and made volumes 5% too small, on average. Its competing phases and elements may have used any of our builds. Put on one zero, their energies agreed within 0.13 meV per atom in nine of ten, but about one magnetic run in fifty ended in another state."}, "notes": ["The hull is built from a list of measured and predicted phases of these elements, in the same method. Most of those were relaxed by a learned potential and then loosely by DFT, which in a few left the potential's cell as it was.", "The formation energy leaves out zero-point energy, which matters with so much hydrogen.", "The cohesive energy is relative to free atoms, and not to free molecules.", "An organic compound can lie far above the hull and still keep, since its bonds change only over high barriers.", "The groups are judged by their atoms' distances, and leave out bonds to metals.", "A label such as C1 counts that element's sites, in the structure's order.", "The formation energy is relative to graphite, H₂ molecules, O₂ molecules, N₂ molecules and orthorhombic S₈.", "Our list of phases has no other structure of this formula, so none was compared."], "caution": "Some of these results are doubtful; see the notes after them.", "values": {"formation_energy_eV_per_atom": -0.186, "energy_above_hull_meV_per_atom": 232, "cohesive_energy_eV_per_atom": 4.93, "band_gap_eV": 1.13, "gap_is_direct": false, "least_direct_gap_eV": 1.17, "density_g_per_cm3": 1.66, "volume_Å3_per_atom": 9.71, "magnetic_order": "none", "covalent_groups_of_non_metals_per_formula_unit": {"C12H11NO3S2": 1}, "dimensions_of_bonding": 0, "is_polar": false, "nearest_neighbours_Å": {"C–H": 1.08, "C–O": 1.22, "C–N": 1.34, "C–C": 1.37, "C–S": 1.73}, "neighbours": {"C1": "3 H at 1.09 Å and 1 N at 1.46 Å", "C2 and C11": "3 H at 1.09 Å and 1 S at 1.80 to 1.81 Å", "C3": "1 H at 1.08 Å, 1 N at 1.34 Å and 1 C at 1.38 Å (N–C–C 121°)", "C4 and C7": "2 C at 1.38 to 1.48 Å (121 to 123° apart) and 1 S at 1.73 to 1.75 Å", "C5 and C9": "1 O at 1.22 to 1.23 Å and 2 C at 1.46 to 1.49 Å", "C6": "1 O at 1.23 Å, 1 N at 1.41 Å and 1 C at 1.44 Å", "C8 and C10": "3 C at 1.37 to 1.49 Å", "C12": "1 H at 1.08 Å and 2 C at 1.37 and 1.44 Å (C–C–C 122°)", "H1, H2, H3, H4, H5, H6, H7, H8, H9, H10 and H11": "1 C at 1.08 to 1.09 Å", "O1, O2 and O3": "1 C at 1.22 to 1.23 Å", "N": "3 C (1 at 1.34, 1 at 1.41 and 1 at 1.46 Å)", "S1 and S2": "2 C at 1.73 to 1.81 Å (103 to 109° apart)"}, "lowest_mixture_of_other_formulas": [{"formula": "C", "share_of_atoms": 0.405}, {"formula": "H2O", "space_group": "R-3", "share_of_atoms": 0.31, "formation_energy_eV_per_atom": -1.067, "structure_is_from": "the Materials Project"}, {"formula": "(NH4)2S5", "space_group": "P2_1/c", "share_of_atoms": 0.194, "formation_energy_eV_per_atom": -0.3, "structure_is_from": "the Materials Project"}, {"formula": "(NH4)2S", "space_group": "Fm-3m", "share_of_atoms": 0.047, "formation_energy_eV_per_atom": -0.377, "structure_is_from": "OQMD"}, {"formula": "CH4", "space_group": "I-43m", "share_of_atoms": 0.043, "formation_energy_eV_per_atom": -0.258, "structure_is_from": "the Materials Project"}], "energy_above_that_mixture_meV_per_atom": 232}, "structure": {"cell": {"a": 6.883, "b": 9.501, "c": 9.9, "alpha": 113.36, "beta": 100.55, "gamma": 99.7}, "sites": [["C", "2i", 0.0212, 0.2772, 0.2581], ["C", "2i", 0.2036, 0.9524, 0.3639], ["C", "2i", 0.2055, 0.6759, 0.9291], ["C", "2i", 0.21, 0.245, 0.779], ["C", "2i", 0.2205, 0.1907, 0.901], ["C", "2i", 0.3499, 0.832, 0.8108], ["C", "2i", 0.3841, 0.3317, 0.769], ["C", "2i", 0.396, 0.6959, 0.0184], ["C", "2i", 0.4128, 0.6237, 0.1239], ["C", "2i", 0.4294, 0.2152, -0.0038], ["C", "2i", 0.4541, 0.6593, 0.4657], ["C", "2i", 0.4518, 0.1518, 0.0985], ["H", "2i", 0.0289, 0.3311, 0.3795], ["H", "2i", 0.0477, 0.1601, 0.2272], ["H", "2i", 0.0674, 0.6074, 0.9352], ["H", "2i", 0.1332, 0.3499, 0.2313], ["H", "2i", 0.1328, 0.0489, 0.3738], ["H", "2i", 0.2774, 0.9239, 0.2718], ["H", "2i", 0.2979, 0.5899, 0.4], ["H", "2i", 0.3144, 0.9872, 0.4733], ["H", "2i", 0.3194, 0.0831, 0.1108], ["H", "2i", 0.4951, 0.6475, 0.5716], ["H", "2i", 0.4693, 0.7844, 0.4958], ["O", "2i", 0.0673, 0.1283, 0.9232], ["O", "2i", 0.2649, 0.5301, 0.124], ["O", "2i", 0.3164, 0.8909, 0.7212], ["N", "2i", 0.1828, 0.7415, 0.8318], ["S", "2i", 0.0196, 0.7825, 0.3469], ["S", "2i", 0.3598, 0.4078, 0.6345]], "relaxed_in": "r²SCAN+rVV10", "before_relaxation": {"source": "a measured one from the Crystallography Open Database", "space_group": "P-1", "cell": {"a": 6.915, "b": 9.86, "c": 9.924, "alpha": 111.22, "beta": 99.7, "gamma": 102.24}, "sites": [["C", "2i", 0.0075, 0.2764, 0.2694], ["C", "2i", 0.1971, 0.9489, 0.3635], ["C", "2i", 0.2105, 0.6748, 0.9183], ["C", "2i", 0.217, 0.2463, 0.7826], ["C", "2i", 0.2175, 0.1903, 0.9042], ["C", "2i", 0.3668, 0.8396, 0.8093], ["C", "2i", 0.3938, 0.3353, 0.7773], ["C", "2i", 0.3955, 0.6948, 0.0087], ["C", "2i", 0.4054, 0.6201, 0.112], ["C", "2i", 0.4237, 0.2124, 0.0007], ["C", "2i", 0.4372, 0.6584, 0.4532], ["C", "2i", 0.4376, 0.144, 0.0984], ["H", "2i", 0.005, 0.332, 0.381], ["H", "2i", 0.029, 0.176, 0.243], ["H", "2i", 0.092, 0.61, 0.914], ["H", "2i", 0.112, 0.339, 0.254], ["H", "2i", 0.145, 0.031, 0.38], ["H", "2i", 0.257, 0.931, 0.282], ["H", "2i", 0.299, 0.602, 0.384], ["H", "2i", 0.299, 0.975, 0.465], ["H", "2i", 0.313, 0.077, 0.104], ["H", "2i", 0.443, 0.628, 0.528], ["H", "2i", 0.485, 0.774, 0.504], ["O", "2i", 0.0603, 0.1303, 0.9255], ["O", "2i", 0.2559, 0.5246, 0.1084], ["O", "2i", 0.3408, 0.9028, 0.7237], ["N", "2i", 0.1949, 0.7437, 0.8227], ["S", "2i", 0.009, 0.7841, 0.347], ["S", "2i", 0.3849, 0.4152, 0.6451]]}}, "measured": ["Measured at 163 K: a = 6.915 Å, b = 9.860 Å, c = 9.924 Å, α = 111.22°, β = 99.70° and γ = 102.24° (Rizvi et al., Acta Crystallographica C, 1993; COD 2002095). The relaxed volume is 5.2% smaller. In the measured cell, the relaxed fractional coordinates put every atom but H within 0.18 Å of its measured place, and every H within 0.46 Å. A measured place of H is often rough, above all where it was found with X-rays, which hardly see H and put it too near the atom that it is bonded to."], "notes_on_the_results": {"notes": ["DFT reaches this structure both by itself and after a learned potential has taken the relaxation's first steps. No distortion of lower symmetry was looked for, except any that an order of spins or orbitals brings, so the crystal may be unstable against one.", "Its volume ends 5% smaller than in the measured structure from which it began. The calculation leaves out thermal and zero-point expansion.", "The strongest bonds, judged by their lengths, form separate C₁₂H₁₁O₃NS₂ groups, and the shortest contact between those is H–H at 2.16 Å. Between atoms other than H it is C–O at 2.96 Å.", "No moments survive from a start with parallel spins.", "The band gap is indirect, from a point near k = (0.05, 0.29, −0.29) to Γ. At their nearest, the two edges' k-points lie 0.23 Å⁻¹ apart. The least direct gap lies at Γ. Here k is in the reciprocal axes of the conventional cell.", "In our tests on crystals of molecules, so narrow a gap in r²SCAN+rVV10 was typically 25 to 40% narrower than HSE06's, which may itself be too narrow."]}, "run_times": {"relaxation_and_ground_state": ["The learned potential PET-MAD, first guess at the structure, which DFT may not use (58 atoms): 43 s on 4 vCPUs (AMD EPYC).", "r²SCAN+rVV10 single point, 2 runs (58 atoms, spin-polarised): 18 s (24 k-points) and 19 s (16 k-points) on 16 vCPUs (Intel Xeon).", "r²SCAN+rVV10 relaxation, 5 runs (58 atoms): from 13 s (36 k-points, 2 steps) to 41 s (16 k-points, 18 steps) on 16 vCPUs (Intel Xeon), summing to 2.1 min.", "r²SCAN+rVV10 single point with band energies, 4 runs (58 atoms, 36 k-points): from 12 s (bands at 15 k-points) to 27 s (bands at 31 k-points) on 16 vCPUs, summing to 75 s.", "Together these used 66 vCPU-minutes."]}}